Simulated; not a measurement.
{"formula": "Am2Zr7O16", "space_group": "R-3", "property": "refractive index and optical absorption", "method": {"name": "r²SCAN by independent particles, moved to HSE06's gap, without excitons, local fields, phonons or spin–orbit coupling", "program": "dft", "known_error": "In our test on PbTe, whose gap spin–orbit coupling nearly closes, this method falsely made it a solar cell of 28% efficiency."}, "notes": ["Spin–orbit coupling, which is left out, splits a partly filled f shell, and may change the gap and this spectrum markedly.", "The onsets share the error of HSE06's gap. We have no test on such magnets, and in our tests on four magnetic dioxides of actinides HSE06 missed the measured gap by 0.3 eV on average.", "Coordinates of k are in the reciprocal axes of the conventional cell.", "The remaining notes are on the crystal's structure and ground state.", "Nearly all the compounds of Am from which the hull is built are copies of like elements' compounds, so a missing competing phase is likelier than usual.", "A partly filled 5f shell has several states in r²SCAN, and a calculation can end in one that is up to 0.1 eV per atom above the lowest, with another gap and another ranking of the magnetic orders. In our tests against measurement, r²SCAN bound trivalent americium too weakly, by about 0.8 eV for each Am atom, and tetravalent by 0.4. So it can make americium divalent where it really isn't.", "The ground state's moments on americium are the spins alone, without the orbital moments that spin–orbit coupling brings. In trivalent americium, the usual kind, the orbital moment cancels the spin, so americium may really have no moment.", "r²SCAN puts the filled 5f levels of americium too high and the empty ones too low, so the real gap may be much wider than r²SCAN's, as it was by 1.5 to 2 eV in our tests of three dioxides.", "The ground state's two gaps alone don't show whether spin–orbit coupling has inverted the bands.", "With spin–orbit coupling a gap in r²SCAN is usually too narrow, unless the bands are inverted, so it needn't be nearer the real one than the gap without.", "r²SCAN can choose the wrong magnetic order, or give one to a crystal that really has none."], "caution": "Some of these results are doubtful; see the notes after them.", "values": {"refractive_index_at_long_wavelengths": 2.46, "electronic_permittivity": 6.06, "refractive_index_at_589_nm": 2.28, "refractive_index_at_589_nm_by_polarisation": {"across c": 2.09, "along c": 2.63}, "birefringence_at_long_wavelengths": 0.087, "birefringence_at_589_nm": 0.543, "abbe_number": null, "onset_of_direct_absorption_at_1_per_μm_eV": 1.42, "onset_above_band_gap_eV": 0.18, "onset_of_direct_absorption_at_10_per_μm_eV": 1.51, "direct_absorption_at_589_nm_per_μm": 18, "efficiency_of_an_ideal_solar_cell_0.5_μm_thick_by_direct_absorption_percent": 29.1}, "structure": {"cell": {"a": 6.418, "c": 26.828}, "sites": [["Am", "6c", 0, 0, 0.3335], ["Zr", "3a", 0, 0, 0], ["Zr", "18f", 0.0013, 0.3728, 0.8848], ["O", "6c", 0, 0, 0.2366], ["O", "6c", 0, 0, 0.4275], ["O", "18f", 0.0072, 0.2811, 0.9579], ["O", "18f", 0.0139, 0.2904, 0.1367]], "relaxed_in": "r²SCAN", "starting_structure": "a guess, made by putting other elements into another crystal's structure, with its cell estimated from like compounds, by learned potentials and a fit to DFT's volumes"}, "ground_state": {"method": "r²SCAN", "program": "dft", "energy_above_hull_meV_per_atom": 1, "magnetic_order": "ferromagnetic", "kind_of_order_is_decided_in_this_method": false}, "notes_on_the_results": {"notes": ["Spin–orbit coupling takes much of r²SCAN's gap, so this spectrum, which lacks it, may be far from the real one.", "Every transition is moved up by 0.96 eV, which makes the least direct gap 1.27 eV, as in HSE06. The band gap in HSE06 is 1.23 eV, and without phonons nothing is absorbed between the two.", "The transition across r²SCAN's least direct gap, at a point near k = (0.68, −0.35, 0.11), is forbidden or nearly so: its Kane energy 2|p|²/m is under 0.01 eV. No transition at that point up to 3.0 eV higher has a mean Kane energy of 1 eV.", "The polarisations' onsets lie close together: their spread, from where one reaches 1 per μm to where all do, is 0.07 eV.", "Up to 8 eV, the mean ε₂, smoothed by 0.1 eV, has a peak of 4.5 at 1.6 eV.", "Light of 589 nm lies above the direct gap, so the index there is the real part of a complex one, which we haven't tested and which can change fast with the wavelength. The mean index doesn't rise from 656 nm to 486, where it is 2.44 and 1.96, so it has no Abbe number.", "Sunlight (AM1.5G) offers 38.4 mA/cm² above the band gap of 1.23 eV, of which a film 500 nm thick on a mirror, with no reflection at its front, absorbs 33.9. With only the radiative loss of a perfect absorber with that gap, a film's efficiency would be 29.1%. That is as uncertain as the absorption near the edge.", "The shift exceeds the gap that it corrects, so the strength of the absorption near the edge is uncertain. Where that absorption is strong, the index is uncertain too, even at long wavelengths. In a magnet one shift for all transitions is crude, and those within an ion's own shell, which colour many such crystals, are missing. With Am, spin–orbit coupling could lower the edge by anything from almost nothing to about 1.2 eV, and no value from this spectrum is corrected for that. If p, d or f levels of Am form a band edge, spin–orbit coupling mixes them, which can brighten a weak or forbidden transition, though not one that parity forbids. r²SCAN misplaces the f levels of Am, so the transitions from or to them are unreliable.", "The remaining notes are on the crystal's structure and ground state.", "The magnetic order is undecided, since the lowest states are too close to rank with confidence."]}, "run_times": {"this_property": ["HSE06 single point with band energies (25 atoms, 25 k-points, bands at 4 k-points, spin-polarised): 5.6 min on 16 vCPUs (Intel Xeon).", "PBEsol+U single point (25 atoms, 16 k-points, spin-polarised): 13 s on 4 vCPUs (Intel Xeon).", "HSE06 single point (25 atoms, 25 k-points, spin-polarised): 85 s on 16 vCPUs (AMD EPYC).", "r²SCAN single point with independent-particle optics, 2 runs (25 atoms, 196 k-points, spin-polarised): 1.9 min (1 k-point for the optics, 88 empty bands) and 18 min (130 empty bands, k·p interpolation between the k-points) on 16 vCPUs (Intel Xeon).", "Together these used 7.2 vCPU-hours."]}}